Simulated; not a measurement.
{"formula": "KCeNiS3", "space_group": "Cmcm", "property": "Bader charges", "method": {"name": "r²SCAN, with Bader's analysis of the density", "program": "our DFT code", "known_error": "In our tests on over 100 crystals, our DFT code's and VASP's mean charges of an element differed by 0.01 e in the median, and by about 0.3 e at most, in perchlorates, where our DFT code's match a calculation with all the electrons."}, "notes": ["A Bader charge is not an oxidation state: in a salt it's usually smaller, and in an alloy it also counts how the atoms share the space.", "Our own script averages the atoms' charges, and gives any maximum of the density on a bond between two like atoms of a non-metal or metalloid to those atoms.", "The remaining notes are on the crystal's structure and ground state.", "r²SCAN leaves the 4f electron of trivalent Ce at the Fermi level, which can make an insulator a metal. A partly filled 4f shell has several states in r²SCAN, and a calculation can end in one that is up to 0.1 eV per atom above the lowest.", "r²SCAN's large moments can open a gap in a chalcogenide or pnictide of Fe, Co or Ni that is really a metal, as FeSe is, though a real gap may also be over twice as wide.", "r²SCAN can choose the wrong magnetic order, or give one to a crystal that really has none."], "caution": "The crystal's structure or ground state is in some doubt; see the notes after the results.", "structure": {"cell": {"a": 4.035, "b": 13.584, "c": 10.593}, "sites": [["K", "4c", 0, 0.2589, 0.25], ["Ce", "4a", 0, 0, 0], ["Ni", "4c", 0, 0.5348, 0.25], ["S", "4c", 0, 0.9471, 0.25], ["S", "8f", 0, 0.3749, 0.5706]], "relaxed_in": "r²SCAN", "starting_structure": "a calculated one from the Alexandria database"}, "values": {"mean_charges_e": {"K": 0.84, "Ce": 1.91, "Ni": 0.54, "S": -1.09}, "mean_basin_volumes_Å3": {"K": 21.4, "Ce": 18.5, "Ni": 13.3, "S": 30.6}}, "ground_state": {"method": "r²SCAN", "program": "our DFT code", "energy_above_hull_meV_per_atom": 40, "magnetic_order": "ferromagnetic", "kind_of_order_is_decided_in_this_method": false}, "notes_on_the_results": {"notes": ["The remaining notes are on the crystal's structure and ground state.", "The magnetic order is undecided, since the lowest states are too close to rank with confidence.", "Its Ce comes out tetravalent, with no moment, which is doubtful in a compound without N, O, F or Cl: in our tests Ce was trivalent in all 30 such compounds that had a gap and a measured structure, though most of their formulas ask for that. So the real crystal, if it exists, may have moments on Ce, and then a narrower gap or none, whatever the method's usual error."]}, "run_times": {"this_property": ["Our DFT code, r²SCAN single point with Bader charges (12 atoms, 144 k-points, spin-polarised): 23 s on 16 vCPUs (AMD EPYC)."]}}